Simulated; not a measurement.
{"material": "amorphous Ni₅₈Zr₃₅Si₇", "nominal_atomic_percent": {"Ni": 58.0, "Si": 7.0, "Zr": 35.0}, "how_its_cells_were_made": "The learned potential PET-MAD-S 1.6 cooled 6 melts of about 100 atoms (starting temperature 2100 to 2400 K) at 23 to 26 K/ps, with its pressure corrected to DFT's, to 45% of their starting temperature, and then to 300 K in a few ps. VASP, in r²SCAN at one k-point, without spin, then relaxed each glass's atoms and volume at 0 K. So fast a quench leaves more disorder than a real glass has, and the composition may really crystallise or unmix.", "cell": "Number 4 of 6. One cell's values scatter about the glass's.", "atoms_in_the_cell": {"Ni": 58, "Si": 7, "Zr": 35}, "structure": {"method": "A learned potential's quench, relaxed in r²SCAN by VASP.", "cubic_cell_side_angstrom": 11.347, "positions_angstrom": {"Ni": [[9.63, 10.45, 3.87], [1.83, 0.41, 5.22], [4.08, 3.5, 3.24], [9.98, 8.15, 10.34], [8.34, 4.02, 8.29], [4.85, 7.98, 10.88], [5.17, 3.75, 7.36], [8.8, 10.11, 10.93], [8.55, 2.81, 5.94], [3.48, 4.0, 5.47], [11.2, 0.81, 2.88], [7.6, 6.1, 1.47], [2.9, 4.84, 7.65], [6.83, 9.94, 6.79], [10.7, 3.32, 4.65], [6.74, 10.31, 9.26], [2.69, 8.67, 9.93], [7.87, 8.37, 8.36], [0.95, 0.58, 7.61], [1.86, 2.77, 8.61], [8.16, 8.64, 1.8], [5.49, 5.63, 11.15], [3.01, 8.49, 3.34], [0.81, 9.83, 3.65], [2.64, 9.95, 7.87], [8.32, 11.12, 1.86], [10.42, 7.25, 6.22], [3.31, 4.04, 1.01], [5.38, 1.06, 10.21], [10.25, 8.81, 8.0], [1.36, 0.53, 0.85], [3.9, 1.25, 4.13], [0.17, 6.25, 10.27], [9.54, 4.99, 6.25], [3.88, 6.32, 9.27], [9.12, 2.03, 9.46], [3.0, 7.56, 6.19], [4.5, 10.14, 10.08], [5.71, 0.35, 5.52], [5.77, 5.43, 4.28], [7.12, 4.69, 6.35], [4.88, 11.08, 7.86], [0.21, 1.47, 9.86], [0.52, 4.81, 8.3], [8.32, 5.42, 10.65], [6.12, 0.86, 3.07], [5.14, 7.85, 4.82], [4.52, 10.4, 2.9], [1.15, 7.54, 4.66], [8.18, 0.41, 5.75], [7.37, 7.14, 3.56], [0.99, 4.88, 1.11], [0.81, 8.08, 0.14], [10.68, 3.37, 2.14], [1.93, 4.64, 10.16], [8.47, 3.71, 1.29], [0.19, 5.52, 3.28], [1.39, 2.72, 6.12]], "Si": [[1.57, 2.71, 0.18], [4.69, 5.91, 6.35], [7.66, 0.62, 10.42], [9.07, 9.53, 6.0], [7.08, 1.72, 1.24], [1.04, 7.6, 2.39], [2.23, 0.1, 3.0]], "Zr": [[4.09, 1.51, 1.34], [2.77, 0.57, 9.79], [7.02, 9.84, 4.02], [5.98, 2.85, 4.93], [2.82, 9.63, 0.96], [3.18, 5.93, 3.68], [5.36, 7.67, 2.12], [0.4, 10.05, 9.75], [9.93, 7.85, 3.92], [9.22, 11.1, 8.27], [0.85, 5.26, 5.75], [10.64, 9.71, 1.47], [10.62, 2.83, 7.55], [4.12, 3.53, 9.78], [10.08, 6.44, 1.14], [8.71, 4.89, 3.81], [1.6, 2.91, 3.31], [3.54, 1.65, 6.87], [7.38, 7.86, 10.78], [6.1, 10.39, 0.73], [4.91, 8.44, 8.03], [1.51, 7.24, 8.31], [9.59, 6.28, 8.47], [0.68, 9.5, 6.27], [7.06, 3.27, 10.44], [10.55, 3.95, 10.57], [6.76, 1.56, 7.77], [8.68, 1.8, 3.47], [6.37, 5.75, 8.67], [3.75, 10.02, 5.4], [2.91, 6.5, 0.31], [7.44, 7.18, 6.08], [10.0, 1.3, 0.57], [10.73, 0.78, 5.42], [5.93, 4.27, 1.9]]}}, "density": {"method": "The volume that VASP's r²SCAN gave after the learned potential's quench.", "known_error": "Against 31 measured amorphous metals it was 3% high on average, and its root-mean-square error in a change was 9%.", "g_per_cm3": 7.72}, "resistivity": {"method": "Calculated by the Kubo–Greenwood formula, in r²SCAN without spin, by our plane-wave PAW DFT code, at 500 eV on a shifted 3×3×3 mesh. The formula's delta function is broadened to a half-width of 0.1 eV at 1/e of its height. The conductivity is averaged over the axes. The structure is VASP's relaxed one, with no thermal motion, so the temperature enters only by the Fermi function. Spin–orbit coupling, localisation beyond the cell, and a real sample's impurities, voids and surfaces are left out.", "known_error": "It narrowly missed our bar on 93 measured amorphous metals with under 40% of Mn, Fe and Co. It was about 10% low on average, and the root-mean-square error of the logarithm was 26% (32% among films), against 53% for one constant. By a split made afterwards, the 71 that are based on transition metals give 21% against 28%, with 83% of clearly different pairs in the right order, where our bar is 85%. All ten that measure over 300 µΩ cm came out at 0.4 to 0.7 of that. Only one of the 93 held nitrogen, and none was a boride or phosphide of an early transition metal.", "at_300_k_microohm_cm": 171.0, "at_other_broadenings_microohm_cm": {"0.05 eV": 175.0, "0.2 eV": 168.0, "0.4 eV": 164.0}, "notes_on_the_results": {"cautions": ["Among the checked alloys that were calculated at 100 to 200 µΩ cm, one constant did as well as this method (22%), so a small difference from another such alloy may not be real."]}}, "density_of_states": {"method": "Our sums over the same levels, in r²SCAN without spin, by our plane-wave PAW DFT code, each broadened by exp(−x²/s²) with s = 0.15 eV, and counting both spins.", "known_error": "It wasn't checked against measurements. A measured Sommerfeld coefficient is larger than the bare one, by the electrons' coupling to vibrations and spins.", "at_the_fermi_level_per_ev_and_atom": 0.72}, "run_times": ["r²SCAN ground state and Kubo–Greenwood sums in our DFT code (100 atoms): 256 s on 16 vCPUs (AMD EPYC)."]}